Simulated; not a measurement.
{"material": "amorphous Ge₃₃Se₆₇", "nominal_atomic_percent": {"Ge": 33.0, "Se": 67.0}, "how_its_cells_were_made": "A learned potential (a NEP) cooled 6 melts of about 100 atoms (starting temperature 1200 K) at 0.7 K/ps, under 0.3 GPa, and another, PET-MAD, annealed them. VASP, in r²SCAN+rVV10 without spin, then relaxed each glass's atoms and volume at 0 K. The melts were cooled under a load, which was chosen to bring six trial glasses near their measured densities. So fast a quench leaves more disorder than a real glass has, and the composition may really crystallise or unmix.", "cell": "Number 1 of 6. One cell's values scatter about the glass's.", "atoms_in_the_cell": {"Ge": 33, "Se": 67}, "structure": {"method": "A learned potential's quench, last relaxed in r²SCAN+rVV10 by our DFT code.", "cubic_cell_side_angstrom": 14.465, "positions_angstrom": {"Ge": [[9.35, 2.96, 5.28], [8.4, 12.79, 5.53], [2.18, 9.78, 11.44], [12.85, 6.41, 11.39], [10.33, 8.98, 11.69], [0.29, 5.17, 8.56], [11.78, 5.78, 5.91], [5.87, 13.48, 13.7], [12.28, 0.58, 4.84], [4.11, 1.02, 11.38], [3.28, 11.41, 8.68], [10.3, 5.14, 13.24], [11.48, 14.18, 8.57], [12.65, 0.46, 1.41], [9.67, 10.92, 8.34], [13.13, 8.07, 3.48], [12.46, 2.88, 10.15], [10.46, 9.21, 5.86], [1.0, 1.42, 3.05], [6.1, 2.51, 13.89], [5.75, 4.08, 10.69], [6.72, 3.64, 3.08], [11.99, 14.24, 12.07], [7.37, 6.07, 13.64], [1.41, 9.32, 2.66], [4.59, 7.45, 12.37], [0.53, 12.55, 4.25], [3.5, 3.62, 4.7], [5.0, 9.45, 3.37], [7.59, 11.22, 1.56], [6.15, 1.31, 5.82], [10.24, 12.32, 14.02], [2.69, 12.59, 12.62]], "Se": [[9.27, 13.3, 8.03], [7.05, 8.26, 3.62], [13.39, 6.75, 7.36], [13.4, 2.42, 3.82], [13.0, 1.93, 12.3], [9.46, 12.74, 1.78], [9.8, 7.0, 6.36], [7.13, 11.48, 13.69], [5.98, 8.02, 14.18], [2.63, 3.06, 2.56], [0.63, 6.03, 10.73], [13.17, 14.4, 6.95], [5.39, 5.02, 4.48], [0.72, 11.28, 12.65], [3.92, 1.96, 6.34], [0.61, 8.52, 4.77], [5.3, 7.11, 8.76], [3.47, 8.52, 1.77], [12.8, 13.01, 10.17], [7.75, 2.62, 7.0], [8.27, 10.14, 6.49], [10.42, 9.94, 13.93], [9.94, 0.75, 4.45], [6.86, 5.39, 9.05], [7.18, 0.64, 0.4], [1.61, 11.66, 2.36], [5.73, 8.53, 10.55], [8.3, 8.96, 1.75], [1.75, 0.02, 4.8], [11.37, 4.97, 10.13], [9.2, 6.11, 0.8], [4.04, 5.22, 11.84], [5.93, 13.97, 11.39], [6.17, 13.48, 6.39], [6.47, 1.3, 3.48], [10.52, 1.67, 9.48], [12.48, 8.69, 10.75], [0.66, 11.26, 6.25], [12.56, 6.11, 13.66], [1.52, 12.9, 7.72], [1.83, 9.4, 9.17], [5.83, 4.31, 0.97], [0.58, 0.55, 0.91], [8.95, 10.6, 10.53], [12.63, 12.97, 14.05], [3.72, 13.21, 0.21], [4.19, 11.04, 11.67], [9.65, 13.92, 12.35], [4.47, 2.42, 9.54], [7.44, 2.99, 11.98], [3.83, 2.14, 13.43], [1.71, 4.97, 5.42], [8.99, 4.33, 3.34], [11.32, 9.63, 3.72], [2.32, 7.98, 12.95], [9.12, 6.98, 11.73], [12.4, 5.82, 3.62], [3.91, 8.94, 5.4], [4.79, 10.43, 7.02], [2.44, 5.5, 7.61], [11.26, 3.58, 6.56], [11.79, 10.32, 7.53], [14.03, 8.51, 1.34], [2.06, 14.36, 11.14], [5.79, 11.74, 3.03], [12.7, 13.13, 3.42], [14.26, 2.84, 8.57]]}}, "density": {"method": "The volume that VASP's r²SCAN+rVV10 gave after the learned potential's quench.", "known_error": "It was about 4% under the measured density in 32 chalcogenide glasses and films.", "g_per_cm3": 4.22}, "thermal_conductivity": {"method": "Calculated by the harmonic theory of Allen and Feldman, in r²SCAN+rVV10 without spin, by our plane-wave PAW DFT code. That relaxed the cell's atoms again at its volume, to 0.003 eV/Å, and found its force constants by perturbation theory, at 300 eV and Γ. They were interpolated to 4×4×4 wavevectors, with the long-ranged forces of the Born charges. A mode's diffusivity sums its couplings to the others by the heat flux, and we gave that sum's delta function a Gaussian's standard deviation of 0.4 meV, which is four spacings of the lower half of the modes. The modes have Bose–Einstein statistics, and the structure is frozen at every temperature. Anharmonicity, the long free paths of sound waves, any electrons' heat and a film's interfaces are left out.", "known_error": "It usually reads low, and it failed its check on changes. For about 35 chalcogenide glasses and films at room temperature, it gave a median of about 0.75 of the measured value, and 0.6 to 1.15 for eight in ten. Most bulk selenides read about 0.7, as did Ge₂Sb₂Te₅, the best-measured film, while one laboratory's films and two Te-rich glasses mostly read high. It followed the changes among bulk Ge–Ga–Se glasses, but among like tellurides it did worse than assuming none. Other temperatures are unchecked, and many such glasses soften or crystallise below 600 K.", "at_300_k_w_per_m_k": 0.165, "along_x_y_and_z_at_300_k_w_per_m_k": [0.148, 0.202, 0.145], "by_temperature_w_per_m_k": {"100 K": 0.144, "150 K": 0.155, "200 K": 0.16, "250 K": 0.163, "300 K": 0.165, "400 K": 0.166, "500 K": 0.167, "600 K": 0.168}}, "dielectric_response": {"method": "Perturbation theory in r²SCAN+rVV10 by our DFT code, on one shifted k-point, with the ions' part from the harmonic modes at Γ. One soft mode can dominate that part in a cell.", "known_error": "These weren't checked against measurements, and defect levels in a quenched cell's gap can inflate them. In 99 chalcogenide cells the electronic constant was a median 6% above that of a method in VASP, and the static one 9%.", "electronic_dielectric_constant": 7.06, "static_dielectric_constant": 11.3, "mean_born_charges_e": {"Ge": 2.38, "Se": -1.17}}, "run_times": ["r²SCAN+rVV10 relaxation, perturbation theory with a field and Allen–Feldman sums in our DFT code (100 atoms): 998 s on 16 vCPUs (AMD EPYC)."]}